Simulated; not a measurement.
{"formula": "Li6OF4", "space_group": "Cmcm", "property": "band gap", "method": {"name": "HSE06, without phonons or spin–orbit coupling, but for the values that name the coupling", "program": "dft"}, "notes": ["Coordinates of k are in the reciprocal axes of the conventional cell."], "values": {"band_gap_eV": 6.27, "gap_type": "indirect, but nearly direct", "valence_top_at": "zone-boundary point k = (0, 1, 0)", "conduction_bottom_at": "Γ", "least_direct_gap_eV": 6.29, "least_direct_gap_at": "Γ", "band_gap_with_spin_orbit_eV": 6.27}, "structure": {"cell": {"a": 2.808, "b": 9.358, "c": 13.673}, "sites": [["Li", "4a", 0, 0, 0], ["Li", "4c", 0, 0.2082, 0.25], ["Li", "8f", 0, 0.2727, 0.5908], ["Li", "8f", 0, 0.4373, 0.1704], ["O", "4c", 0, 0.8383, 0.25], ["F", "8f", 0, 0.0952, 0.1328], ["F", "8f", 0, 0.363, 0.0431]], "relaxed_in": "r²SCAN", "starting_structure": "a calculated one from the Alexandria database"}, "ground_state": {"method": "r²SCAN", "program": "dft", "energy_above_hull_meV_per_atom": 61, "band_gap_eV": 5.15, "magnetic_order": "none"}, "notes_on_the_results": {"notes": ["Spin–orbit coupling doesn't change the gap in r²SCAN on this structure, and so is taken not to change HSE06's."], "on_the_method": {"known_error": "In our tests on 19 crystals other than halides to which it gave over 6 eV, HSE06 missed the measured gap, mostly an edge of absorption, by 0.65 eV on average, and was usually too narrow."}}, "run_times": {"this_property": ["HSE06 single point with band energies (22 atoms, 40 k-points, bands at 2 k-points): 18 s on 16 vCPUs (Intel Xeon).", "r²SCAN+SOC single point with band energies (22 atoms, 54 k-points, with a search for the band edges over many further k-points): 5 s on 16 vCPUs (AMD EPYC).", "Together these used 6.1 vCPU-minutes.", "Of these, the runs added for a study of the band edges with spin–orbit coupling (methods run: r²SCAN+SOC) used 80 vCPU-seconds.", "A calculation may also rest on runs that weren't added for it."]}}